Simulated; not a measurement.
{"formula": "CsK(H6TeO6)(SO4)", "space_group": "P2_1/c", "property": "spin–orbit splittings at the band edges", "method": {"name": "r²SCAN with spin–orbit coupling", "program": "dft", "known_error": "In our tests on 11 semiconductors with no atom heavier than tellurium, r²SCAN's split-off energies were typically 5% under the measured ones (in Carrier and Wei, arXiv:cond-mat/0403409), while its gaps are usually too narrow, and its spin splittings have had only one test against measurement (Sakano et al., arXiv:1205.3005)."}, "notes": ["The bands, and so the gap, were made self-consistent with spin–orbit coupling, with no atom moved.", "The crystal has an inversion, which with time reversal keeps every level twofold, so no band's spins are split.", "The remaining notes are on the crystal's structure and ground state.", "The gap in r²SCAN is typically 20 to 30% too narrow, by our tests."], "structure": {"cell": {"a": 12.594, "b": 6.574, "c": 15.12, "beta": 126.33}, "sites": [["Cs", "4e", 0.002, 0.2215, 0.1361], ["K", "4e", 0.4673, 0.2081, 0.3489], ["H", "4e", 0.0512, 0.2362, 0.4305], ["H", "4e", 0.2509, 0.5155, 0.8824], ["H", "4e", 0.2541, 0.036, 0.8677], ["H", "4e", 0.2942, 0.5631, 0.6078], ["H", "4e", 0.3115, 0.5186, 0.1416], ["H", "4e", 0.476, 0.7007, 0.4119], ["Te", "4e", 0.2891, 0.2421, 0.5167], ["S", "4e", 0.2238, 0.7474, 0.2292], ["O", "4e", 0.091, 0.7005, 0.1982], ["O", "4e", 0.1296, 0.2422, 0.007], ["O", "4e", 0.1963, 0.115, 0.8789], ["O", "4e", 0.2243, 0.7335, 0.1311], ["O", "4e", 0.2371, 0.5144, 0.9404], ["O", "4e", 0.2632, 0.5445, 0.7753], ["O", "4e", 0.3202, 0.5971, 0.3129], ["O", "4e", 0.358, 0.0131, 0.1028], ["O", "4e", 0.3709, 0.0925, 0.6519], ["O", "4e", 0.4469, 0.2304, 0.5238]], "relaxed_in": "r²SCAN", "starting_structure": "a calculated one from the Materials Project"}, "values": {"r²SCAN_gap_without_the_coupling_eV": 4.35, "r²SCAN_gap_with_the_coupling_eV": 4.35, "valence_top_at": "Γ", "conduction_bottom_at": "Γ", "valence_spin_splitting_meV": 0, "valence_spin_splitting_coefficient_α_eV_Å": 0, "conduction_spin_splitting_meV": 0, "conduction_spin_splitting_coefficient_α_eV_Å": 0}, "ground_state": {"method": "r²SCAN", "program": "dft", "energy_above_hull_meV_per_atom": 0, "magnetic_order": "none"}, "notes_on_the_results": {"notes": ["Without the coupling, neither edge is a threefold level that lies clear of the other bands, so no split-off energy is given.", "The remaining notes are on the crystal's structure and ground state.", "The crystal's relaxation began in space group Pc with 80 atoms in the primitive cell, and ended within 0.03 Å of the higher symmetry of space group P2_1/c."]}, "run_times": {"this_property": ["r²SCAN+SOC single point with band energies (80 atoms, 12 k-points, with a search for the band edges over many further k-points): 2.1 min on 16 vCPUs (AMD EPYC)."]}}